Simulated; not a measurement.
{"material": "amorphous HfO₂ on monolayer MoS₂", "family": "amorphous insulators on monolayer channels", "design": {"channel": "MoS2", "host": "Hf", "guest": null, "share": 0.2, "nitrogen": 0}, "what": "band alignment of amorphous HfO₂ and monolayer MoS₂, as the mean of 16 stacks", "method": "A stack is periodic, with one perfect trigonal prismatic sheet of 12 formula units between the two faces of a film of the insulator. The film was melted and quenched alone by the learned potential PET-MAD, with every mass set to 25 u, and four hydrogens on each face, which extra anions balance (two H₂O in an oxide). Restraints kept it within 21 Å, the anions apart, and each hydrogen on an anion near its face. That potential, with D3's dispersion, laid the sheet on the film and set the stack's height. Then r²SCAN+rVV10 relaxed its atoms for up to about eight steps at Γ, and r²SCAN at one other k-point lined up the sheet and the film's middle by the potentials at their atoms. The insulator's edges are medians over 6 cells of the glass alone, which PET-MAD quenched and r²SCAN relaxed. They are from PBE0 with 1/ε∞ of exact exchange, in one snapshot of PET-MAD's zero-point and 300 K vibrations. The sheet is cut from the 2H crystal, as r²SCAN+rVV10 relaxes that. Its edges are the free sheet's in HSE06, each moved as spin–orbit coupling moves r²SCAN's. The code is our DFT code, but for the crystal, the spin–orbit shifts and the glass's ε∞, which are VASP's. The optical permittivity is from r²SCAN in VASP.", "check_against_measurements": {"summary": "This method failed its check, against 20 barriers for holes by photoemission on MoS₂ and WS₂ of one or more layers. A change of insulator was 1.31 eV off (root mean square), where 0.5 was allowed and predicting no change gives 1.28. The values were 1.0 eV off, and the worst, one each of TiO₂ and ZnO, 2.5 eV. Three changes of channel on silica were 0.95 eV off, against 0.57. Six conduction edges by internal photoemission were from 0.4 eV too low to 1.4 eV too high. These figures are from before hydrogen was tethered to the anions in the melt. The channel's gap, which the barrier for electrons subtracts, is unchecked, as are the density, the permittivity and the bonds.", "properties": {}}, "caveats": ["The barriers rest on the dipoles of the film's faces, which the potential and the assumed amount of hydrogen set, and the standard errors leave that out. The potential feels no long-range field, and nothing keeps a film unpolarised. So a stack's barriers are for the film's middle, between faces whose own can differ by 2 eV. An insulator that is grown on a sheet may meet it quite differently, and its screening of the sheet's gap isn't included.", "A stack has a gap if r²SCAN gives it over 0.3 eV at its one k-point. The others are averaged in, and the mean is unsound if they are the majority.", "By our own rule, a cell is partly crystallised if its cations' strongest Bragg peak is over half a perfect crystal's. Glassy ones have 0.15 to 0.4 of it, and some lie between.", "The hybrid's gaps of these glasses can miss those of real films by about 2 eV either way. Silica's is 9.9 eV against a measured 8.9 (Afanas'ev and Stesmans, 2000).", "The quick quench leaves defects in some films, such as molecules of water, or silicon with under four anions."], "against_photoemission": "In this design's estimate for four sheets, against channels of more than one layer, the barrier for holes is 0.36 eV above the median of 2 series of measurements (whose values span 0.2 eV).", "percent_of_stacks_with_a_gap": 100.0, "channel_gap_ev": 2.088, "values": {"electron_barrier_ev": 2.431, "hole_barrier_ev": 1.713, "insulator_gap_ev": 6.232, "density_g_cm3": 8.912, "optical_permittivity": 4.128}, "standard_errors_of_sampling": {"electron_barrier_ev": 0.092, "hole_barrier_ev": 0.114, "insulator_gap_ev": 0.142, "density_g_cm3": 0.178, "optical_permittivity": 0.071}, "standard_deviation_between_stacks_ev": 0.284, "with_the_glass_edges_from": {"r2scan": {"electron_barrier_ev": 1.777, "hole_barrier_ev": 0.787}, "hse06": {"electron_barrier_ev": 2.181, "hole_barrier_ev": 1.492}, "dielectric_dependent_pbe0_at_rest": {"electron_barrier_ev": 2.537, "hole_barrier_ev": 1.801}}, "partly_crystallised_but_counted_with_the_rest": {"stacks": "1 of 16", "cells_of_the_glass": "0 of 6"}, "estimate_for_four_sheets": {"how": "No such stack was calculated. Four free sheets' edges are placed by the potentials at their outermost sheet's atoms, in the monolayer's line-up. They are from a 6×6 k-mesh, which can widen the gap by about 0.1 eV.", "electron_barrier_ev": 2.439, "hole_barrier_ev": 2.253, "channel_gap_ev": 1.541}, "definitions": "The barrier for holes is the channel's valence edge less the insulator's, and that for electrons is the insulator's conduction edge less the channel's. By our own rule, the glass's valence edge passes over one filled level for every 20 anions, which in oxides usually puts it 0.2 to 0.7 eV under the highest, and with nitrogen can put it further. Its conduction edge passes over up to as many empty levels that are spread over fewer than ten atoms.", "run_times": ["r²SCAN and HSE06 on the channel in our DFT code, 2 runs (3 to 12 atoms): 8 to 30 s each on 16 vCPUs (AMD EPYC, Intel Xeon).", "melt, quench and vibrations of the glass with PET-MAD, 6 runs (99 atoms): 858 to 1,550 s each on 4 vCPUs (AMD EPYC, Intel Xeon).", "r²SCAN relaxation of the glass in our DFT code, 6 runs (99 atoms): 121 to 575 s each on 16 vCPUs (AMD EPYC, Intel Xeon).", "levels of the glass in our DFT code, once with HSE06 and twice with dielectric-dependent PBE0, 6 runs (99 atoms): 457 to 883 s each on 16 vCPUs (AMD EPYC, Intel Xeon).", "melt and quench of the film with PET-MAD, 16 runs (123 atoms): 1,897 to 2,821 s each on 4 vCPUs (AMD EPYC).", "relaxation of the sheet on the film with PET-MAD and D3, 16 runs (159 atoms): 453 to 829 s each on 4 vCPUs (AMD EPYC).", "r²SCAN+rVV10 relaxation of the stack in our DFT code, 16 runs (159 atoms): 71 to 207 s each on 16 vCPUs (AMD EPYC, Intel Xeon)."]}